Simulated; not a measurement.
{"formula": "C22H24O16Sm2", "space_group": "P-1", "property": "effective masses", "method": {"name": "r²SCAN+rVV10 without spin–orbit coupling or phonons, as the bare bands' conductivity masses, averaged over each edge's carriers at 300 K", "program": "Our DFT code and BoltzTraP2 26.3.1"}, "notes": ["A carrier's mass is the harmonic mean over directions.", "The distance to the next band is the least at one k-point, among the states within 0.1 eV of the edge.", "A density-of-states mass gives the effective density of states at 300 K, and can lie under the conductivity mass where a band isn't parabolic.", "Real 4f levels, which are left out, can lie within the gap, and then take the place of a band edge.", "Values are capped at 50 mₑ. A heavier mass is only rough, and the interpolation's noise can make it far too light.", "Coordinates of k are in the reciprocal axes of the conventional cell.", "The remaining notes are on the crystal's structure and ground state.", "Sm is calculated as trivalent, with its 4f electrons held in the core, so their moment and levels are left out. Its PAW file is pslibrary's, regenerated with an added f projector that was set by agreement with VASP.", "Sm's empty 4f level may really lie below the conduction band, and narrow the gap.", "The gap in r²SCAN+rVV10 is usually too narrow, unless a real 4f level lies inside it."], "caution": "Some of these results are doubtful; see the notes after them.", "values": {"electron_mass_mₑ": 11, "electron_masses_by_direction_mₑ": {"at 2° from a": 4.2, "at 4° from [111]": 36, "at 7° from [01−1]": "over 50"}, "electron_mass_within_layers_mₑ": 7.7, "electron_density_of_states_mass_mₑ": 6.8, "effective_density_of_conduction_states_at_300_K_per_cm3": 4.5e+20, "conduction_bottom_at": "zone-boundary point k = (0.5, −0.5, 0)", "distance_to_the_next_conduction_band_eV": 0.16, "hole_mass_mₑ": 14, "hole_masses_by_direction_mₑ": {"at 2° from a": 5.8, "at 4° from the normal to the ab plane": 26, "at 5° from the normal to the ac plane": "over 50"}, "hole_mass_within_layers_mₑ": 9.5, "hole_density_of_states_mass_mₑ": 9.2, "effective_density_of_valence_states_at_300_K_per_cm3": 7e+20, "valence_top_at": "zone-boundary point k = (0, 0, 0.5)", "distance_to_the_next_valence_band_eV": 0.01}, "structure": {"cell": {"a": 6.776, "b": 10.096, "c": 10.38, "alpha": 90.84, "beta": 107.31, "gamma": 111.99}, "sites": [["Sm", "2i", 0.2417, 0.4107, 0.0795], ["H", "2i", 0.0734, 0.667, 0.6853], ["H", "2i", 0.0868, 0.8587, 0.1273], ["H", "2i", 0.0937, 0.8661, 0.3456], ["H", "2i", 0.1136, 0.4016, 0.5682], ["H", "2i", 0.1383, 0.5939, 0.4178], ["H", "2i", 0.2143, 0.7519, 0.122], ["H", "2i", 0.2354, 0.8406, 0.5888], ["H", "2i", 0.224, 0.121, 0.9878], ["H", "2i", 0.3272, 0.655, 0.6776], ["H", "2i", 0.3596, 0.3252, 0.4522], ["H", "2i", 0.4313, 0.0562, 0.7645], ["H", "2i", 0.4215, 0.2361, 0.9502], ["C", "2i", 0.0224, 0.4711, 0.5683], ["C", "2i", 0.1614, 0.5954, 0.6875], ["C", "2i", 0.1228, 0.1127, 0.2377], ["C", "2i", 0.1839, 0.9607, 0.4227], ["C", "2i", 0.194, 0.543, 0.8234], ["C", "2i", 0.2172, 0.097, 0.3837], ["C", "2i", 0.2623, 0.9465, 0.5591], ["C", "2i", 0.3324, 0.219, 0.4819], ["C", "2i", 0.3735, 0.0677, 0.6577], ["C", "2i", 0.4101, 0.2046, 0.6191], ["C", "2i", 0.4709, 0.6642, 0.278], ["O", "2i", 0.0389, 0.0051, 0.1479], ["O", "2i", 0.0619, 0.5368, 0.8893], ["O", "2i", 0.0686, 0.7589, 0.1023], ["O", "2i", 0.1315, 0.2373, 0.2138], ["O", "2i", 0.3488, 0.2153, 1.0206], ["O", "2i", 0.3515, 0.5002, 0.8739], ["O", "2i", 0.4146, 0.6784, 0.1505], ["O", "2i", 0.4221, 0.5412, 0.3137]], "relaxed_in": "r²SCAN+rVV10", "starting_structure": "a measured one from the Crystallography Open Database"}, "ground_state": {"method": "r²SCAN+rVV10", "program": "our DFT code", "energy_above_hull_meV_per_atom": 113, "magnetic_order_without_4f_moments": "none"}, "notes_on_the_results": {"notes": ["Electrons, whose edge lies at the zone-boundary point k = (0.5, −0.5, 0): 4.23 mₑ at 2° from a, 36.0 at 4° from [111] and 56 at 7° from [01−1], with a harmonic mean of 10.6. Within the layers the mass runs from 4.23 mₑ along a to 43.5 at 8° from the normal to the ab plane, with a harmonic mean of 7.71. Their density-of-states mass, with all bands and valleys, is 6.84 mₑ. At the edge's own wavevector, the next band lies 0.25 eV higher. Among the states within 0.1 eV of the edge, that vertical distance falls to about 0.16 eV.", "Holes, whose edge lies at the zone-boundary point k = (0, 0, 0.5): 5.81 mₑ at 2° from a, 25.8 at 4° from the normal to the ab plane and 180 at 5° from the normal to the ac plane, with a harmonic mean of 13.9. Within the layers the mass runs from 5.81 mₑ at 2° from a to 26.0 at 8° from the normal to the ab plane, with a harmonic mean of 9.50. Their density-of-states mass, with all bands and valleys, is 9.20 mₑ. At the edge's own wavevector, the next band lies 0.13 eV lower. Among the states within 0.1 eV of the edge, that vertical distance falls to about 0.01 eV.", "HSE06 puts the valence top at Γ, so the holes' masses may differ from these.", "The remaining notes are on the crystal's structure and ground state.", "The crystal's relaxation moved far from the starting structure.", "Its volume ends 5% smaller than in the measured structure from which it began. The calculation leaves out thermal and zero-point expansion."], "on_the_method": {"known_error": "We have no test on bands as narrow as its electrons' and holes', whose masses depend strongly on the functional, and whose real carriers often hop as small polarons."}}, "run_times": {"this_property": ["Our DFT code, r²SCAN+rVV10 single point with band energies, 4 runs (64 atoms, 18 k-points): from 24 s (bands at 50 k-points) to 70 s (bands at 320 k-points) on 16 vCPUs (AMD EPYC), summing to 3.4 min.", "BoltzTraP2, band interpolation and Boltzmann transport (64 atoms, 8 bands, 290 irreducible k-points): 5 s on 4 vCPUs (AMD EPYC).", "Together these used 55 vCPU-minutes."]}}